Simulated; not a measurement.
{"property": "migration barrier, by several methods", "host": "Si3N4", "host_structure": "β-phase", "defect": "interstitial H", "charge": -1, "unpaired_electrons": 0, "definition": "The highest point of the lowest path that was found on which the guest can travel without end in at least one direction, counted from the defect's lowest form (a form is a relaxed local minimum), at a fixed charge and spin. As for diffusion in equilibrium, the path needn't pass through that form, though a guest that starts there has to get out of it first. The guest may take a host atom's site while that atom stays beside it (within 3.3 Å for the lowest form, unless the path has a lower one, and about 4.3 Å on the way, or 0.3 Å more in the larger cell). It leaves out the energy to form the defect, and any trapping at others. That path is r²SCAN's, for travel along [0 0 1]. A rough first look in r²SCAN tried the charges +1 and −1. This one was taken as the lowest of those over part of the gap. It needn't be the stable one at a given Fermi level.", "in_every_method": "The structures are r²SCAN's, in fixed supercells on the host's r²SCAN lattice, and the other methods' values are at those. A method shares the doubts of those that it builds on. There is no zero-point, thermal or spin–orbit term, and the two functionals have no added dispersion term. The values are for supercells with no spin polarisation, and a state with opposite moments on two parts of the defect can be lower. A charged cell has a uniform background, and no correction, which would nearly cancel in a barrier.", "check_against_measurements": "Only the two functionals were set against measurements of anything like this defect. The search can miss a lower form or path, which no later method would mend, and a measured barrier can include trapping or be along a harder direction.", "methods": [{"method": "r²SCAN", "program": "dft", "how": "Plane-wave PAW DFT, on the host's r²SCAN lattice, with the supercell fixed and all atoms free. Forms were relaxed from many starts and joined by climbing-image elastic bands, in r²SCAN at 420 eV, in 126 sites with one mean-value k-point. The search then went on from its low forms and hops in 280 sites with the Γ point. In all it took 87 relaxations and 54 bands in r²SCAN. r²SCAN's barrier is from single points on the deciding structures, at 520 eV with one mean-value k-point. Those runs were made earlier, and aren't among the times below.", "known_error": "It missed 10 loosely measured barriers of interstitials, most in nitrides, by 0.43 eV on average (at worst 1.15 too low).", "barrier_eV": 0.72}, {"method": "HSE06", "program": "dft", "how": "r²SCAN's value, plus the change from r²SCAN to HSE06 in self-consistent single points, in 126 sites at 520 eV with one mean-value k-point.", "known_error": "With its own structures it did about as well as r²SCAN on those.", "barrier_eV": 0.78}, {"method": "RPA+ on r²SCAN's orbitals", "program": "dft", "how": "r²SCAN's value, plus the change from r²SCAN to exact exchange with random-phase correlation and a local short-range correction, evaluated once on r²SCAN's orbitals. That is for the whole cell of 126 sites at 500 eV, without the cores' correlation, at the one k-point (½, ½, 0).", "known_error": "It wasn't checked on this sort of defect, and was no nearer than r²SCAN to other guests' measured barriers. Another k-point moved its change by up to 0.24 eV in a test with a small gap, and by 0.03 or less in four others.", "barrier_eV": 0.62, "each_run_with_its_scf": ["25.3 minutes on 32 vCPUs, with 24 GiB", "23.8 minutes on 32 vCPUs, with 24 GiB"]}, {"method": "RPA+ on HSE06's orbitals", "program": "dft", "how": "HSE06's value, plus the change from HSE06 to exact exchange with random-phase correlation and a local short-range correction, evaluated once on HSE06's orbitals. That is for the whole cell of 126 sites at 500 eV, without the cores' correlation, at the one k-point (½, ½, 0).", "known_error": "It wasn't checked on this sort of defect, and was no nearer than r²SCAN to other guests' measured barriers. Other k-points moved its change by up to 0.05 eV in five hops in Si and Ge.", "barrier_eV": 0.63, "each_run_with_its_scf": ["27.1 minutes on 32 vCPUs, with 31 GiB", "32.3 minutes on 32 vCPUs, with 31 GiB"]}, {"method": "CCSD(T) embedded in RPA+", "program": "dft", "how": "The value in RPA+ on HSE06's orbitals, plus the change when coupled cluster with singles, doubles and perturbative triples replaces it for 58 electrons on and around 1 H, 5 Si and 7 N, in the same cell and at the same k-point. It keeps about 8 to 11 virtual natural orbitals for each occupied one, with an MP2 correction for more. The rest of the crystal stays in RPA+.", "known_error": "It wasn't checked on this sort of defect, and was no nearer than r²SCAN to other guests' measured barriers. A larger region or more virtual orbitals moved it by up to 0.03 eV in five simple closed-shell hops.", "barrier_eV": 0.68, "each_run_with_its_scf_and_rpa": ["64.0 minutes on 32 vCPUs, with 39 GiB", "63.2 minutes on 32 vCPUs, with 39 GiB"]}], "warnings_in_those_runs": {"correlation_precision": "With these settings, the correlated method runs partly below double precision."}, "structures": {"about": "r²SCAN's places in the smaller cell, in Å, of the atoms near the change, at the minimum and then at the saddle, where like atoms are paired by nearness. The saddle needn't lie beside the minimum, so the arrows needn't show a single hop, and an atom's periodic image may be nearer to the guest than the place that is shown. A star marks CCSD(T)'s region.", "unit_cell_ang": [[7.605, 0.0, 0.0], [-3.803, 6.587, 0.0], [0.0, 0.0, 2.906]], "supercell_ang": [[0.0, 0.0, 8.717], [0.0, 13.173, 0.0], [-11.408, -6.587, 0.0]], "atoms": ["H* 0.00 0.00 0.00 → 1.89 -1.53 -0.66", "Si* -0.01 -0.93 -1.30 → 0.15 -1.04 -1.38", "Si* -0.01 -0.93 1.30 → -0.08 -1.03 1.48", "Si* 2.20 0.50 0.00 → 2.16 0.35 -0.08", "N* -0.04 -2.10 0.00 → -0.22 -2.00 0.07", "N* 1.48 -0.03 1.49 → 1.35 -0.03 1.43", "N* 1.48 -0.03 -1.49 → 1.21 0.35 -1.56", "N* -1.47 0.05 -1.52 → -1.36 -0.01 -1.44", "N* -1.47 0.05 1.52 → -1.43 0.04 1.49", "N* -0.43 2.27 0.00 → -0.41 2.27 0.01", "N* 3.81 -0.17 0.00 → 3.84 -0.13 -0.01", "Si* -1.23 1.75 1.46 → -1.21 1.75 1.45", "Si* -1.23 1.75 -1.46 → -1.16 1.70 -1.46", "Si 0.16 -3.77 0.00 → 0.15 -3.68 0.02", "N 1.00 -4.19 -1.46 → 0.99 -4.16 -1.42", "N 0.00 -1.91 -2.86 → 0.07 -1.96 -2.87", "Si 4.62 -0.64 -1.45 → 4.60 -0.64 -1.46", "N 4.78 -2.37 -1.45 → 4.80 -2.37 -1.46", "Si 2.22 0.49 -2.92 → 2.17 0.59 -2.95", "N 3.82 -0.18 -2.92 → 3.74 -0.19 -2.91", "N 2.39 2.22 0.00 → 2.39 2.16 0.01", "N 3.40 -4.35 0.00 → 3.41 -4.35 0.01"]}, "run_times": ["r²SCAN single point, in the DFT code, 2 runs (127 atoms): 11 to 12 s each on 16 vCPUs (AMD EPYC).", "HSE06 single point, in the DFT code, 2 runs (127 atoms): 54 to 60 s each on 16 vCPUs (AMD EPYC).", "RPA+ single point on r²SCAN's orbitals, in the DFT code, 2 runs (127 atoms): 1,431 to 1,521 s each on 32 vCPUs (AMD EPYC).", "RPA+ single point on HSE06's orbitals, in the DFT code, 2 runs (127 atoms): 1,629 to 1,941 s each on 32 vCPUs (AMD EPYC).", "CCSD(T) within RPA+ single point on HSE06's orbitals, in the DFT code, 2 runs (127 atoms): 3,794 to 3,843 s each on 32 vCPUs (AMD EPYC)."]}